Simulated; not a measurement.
{"formula": "KSnPS4", "space_group": "P2_1/c", "property": "Bader charges", "method": {"name": "r²SCAN, with Bader's analysis of the density", "program": "our DFT code", "known_error": "In our tests on over 100 crystals, our DFT code's and VASP's mean charges of an element differed by 0.01 e in the median, and by about 0.3 e at most, in perchlorates, where our DFT code's match a calculation with all the electrons."}, "notes": ["Sites are numbered by element in the order of the structure's list, and are given only where an element's atoms differ by 0.05 e or more.", "A Bader charge is not an oxidation state: in a salt it's usually smaller, and in an alloy it also counts how the atoms share the space.", "Our own script averages the atoms' charges, and gives any maximum of the density on a bond between two like atoms of a non-metal or metalloid to those atoms.", "The values leave out spin–orbit coupling.", "The remaining notes are on the crystal's structure and ground state.", "The gap in r²SCAN is typically 20 to 30% too narrow, by our tests."], "caution": "The crystal's structure or ground state is in some doubt; see the notes after the results.", "values": {"mean_charges_e": {"K": 0.86, "Sn": 1.11, "P": 1.6, "S": -0.89}, "charges_of_unlike_sites_e": {"S1": -0.93, "S2": -0.87, "S3": -0.87, "S4": -0.91}, "mean_basin_volumes_Å3": {"K": 22.8, "Sn": 25.0, "P": 9.9, "S": 32.2}}, "structure": {"cell": {"a": 6.928, "b": 12.227, "c": 11.417, "beta": 128.96}, "sites": [["K", "4e", 0.1074, 0.1049, 0.3716], ["Sn", "4e", 0.299, 0.6285, 0.6148], ["P", "4e", 0.3437, 0.1621, 0.1336], ["S", "4e", 0.1293, 0.2354, 0.6458], ["S", "4e", 0.127, 0.0833, 0.9276], ["S", "4e", 0.3886, 0.75, 0.8494], ["S", "4e", 0.4911, 0.5466, 0.1963]], "relaxed_in": "r²SCAN", "starting_structure": "a measured one from the Crystallography Open Database"}, "ground_state": {"method": "r²SCAN", "program": "our DFT code", "energy_above_hull_meV_per_atom": 0, "magnetic_order": "none"}, "notes_on_the_results": {"notes": ["The remaining notes are on the crystal's structure and ground state.", "Its volume ends 8% larger than in the measured structure from which it began, which is beyond the usual error."]}, "run_times": {"this_property": ["Our DFT code, r²SCAN single point with Bader charges (28 atoms, 48 k-points): 20 s on 16 vCPUs (AMD EPYC)."]}}